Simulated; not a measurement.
{"formula": "V6FeAl", "space_group": "Amm2", "property": "relaxed structure and formation energy", "method": {"name": "r²SCAN", "program": "dft", "known_error": "On magnetic metals in our tests, it missed measured formation enthalpies by 0.08 eV per atom and volumes by 2% on average. Its competing phases and elements may have used any of our builds. Put on one zero, their energies agreed within 0.13 meV per atom in nine of ten, but about one magnetic run in fifty ended in another state."}, "notes": ["A learned potential took the relaxation's first steps, and DFT finished it. No distortion of lower symmetry was looked for, except any that an order of spins or orbitals brings, so the crystal may be unstable against one.", "The hull is built from a list of measured and predicted phases of these elements, in the same method. Most of those were relaxed by a learned potential and then loosely by DFT, which in a few left the potential's cell as it was.", "In our tests the cohesive energies of 22 transition metals missed by 0.4 eV per atom on average, and a compound carries its elements' errors in proportion.", "The states at the Fermi level are averaged over about 0.1 eV.", "A label such as V1 counts that element's sites, in the structure's order.", "The formation energy is relative to bcc V, ferromagnetic bcc Fe and fcc Al.", "r²SCAN puts the magnetic metals Cr, Fe and Co too low in energy beside many of their compounds, so one that has been made can seem unstable, most of all where that element is among its competing phases. In our tests, the formation energies of CoSb, Co₂P, Zr₂Co, HfCo₂, FeGe, FeSi and Cr₃Si lay about 0.1 to 0.2 eV per atom above measured ones, but those of Pt's alloys with Cr or Fe (CrPt₃, FePt, FePt₃ and Fe₃Pt) lay about as far below.", "r²SCAN can give a metal moments that are too large, or that the real one lacks, and can choose the wrong order."], "caution": "Some of these results are doubtful; see the notes after them.", "values": {"formation_energy_eV_per_atom": -0.096, "energy_above_hull_meV_per_atom": 86, "cohesive_energy_eV_per_atom": 4.63, "band_gap_eV": 0.0, "states_at_fermi_level_per_eV_per_atom": 0.76, "unenhanced_sommerfeld_coefficient_mJ_per_K2_per_mol_of_atoms": 1.79, "density_g_per_cm3": 6.13, "volume_Å3_per_atom": 13.15, "magnetic_order": "ferrimagnetic", "kind_of_order_is_decided_in_this_method": false, "net_moment_μB_per_formula_unit": 0.24, "dimensions_of_bonding": 3, "is_polar": true, "nearest_neighbours_Å": {"V–V": 2.52, "V–Fe": 2.56, "V–Al": 2.57}, "neighbours": {"V1": "10 V (8 at 2.57 to 2.59 and 2 at 3.03 Å), 2 Al at 2.90 Å and 2 Fe at 2.97 Å", "V2": "10 V (8 at 2.52 to 2.59 and 2 at 3.03 Å), 2 Al at 2.96 Å and 2 Fe at 3.03 Å", "V3": "10 V at 2.52 to 3.13 Å, 2 Fe at 2.56 and 2.61 Å and 2 Al at 2.62 Å", "V4": "2 Fe at 2.56 Å, 2 Al at 2.57 and 2.60 Å and 10 V (4 at 2.57 to 2.59 and 6 at 2.94 to 3.00 Å)", "Fe": "12 V (8 at 2.56 to 2.61 and 4 at 2.97 to 3.03 Å) and 2 Al at 2.96 Å", "Al": "12 V at 2.57 to 2.96 Å and 2 Fe at 2.96 Å"}, "lowest_mixture_of_other_formulas": [{"formula": "V3Al", "space_group": "Fm-3m", "share_of_atoms": 0.5, "formation_energy_eV_per_atom": -0.278, "structure_is_from": "our own calculations"}, {"formula": "V3Fe", "space_group": "P4/mmm", "share_of_atoms": 0.5, "formation_energy_eV_per_atom": -0.085, "structure_is_by_analogy": true}], "energy_above_that_mixture_meV_per_atom": 86}, "structure": {"cell": {"a": 4.189, "b": 5.926, "c": 8.476}, "sites": [["V", "2a", 0, 0, 0], ["V", "2b", 0.5, 0, 0.2589], ["V", "4d", 0, 0.2357, 0.2565], ["V", "4e", 0.5, 0.2483, 0.5099], ["Fe", "2a", 0, 0, 0.5171], ["Al", "2b", 0.5, 0, 0.7633]], "relaxed_in": "r²SCAN", "before_relaxation": {"source": "a calculated one from the Alexandria database", "space_group": "Amm2", "cell": {"a": 4.169, "b": 5.942, "c": 8.447}, "sites": [["V", "2a", 0, 0, 0], ["V", "2b", 0.5, 0, 0.2582], ["V", "4d", 0, 0.2362, 0.2552], ["V", "4e", 0.5, 0.2465, 0.5085], ["Fe", "2a", 0, 0, 0.5161], ["Al", "2b", 0.5, 0, 0.7624]]}}, "notes_on_the_results": {"notes": ["Another structure of this formula, one from OQMD in space group Pm-3, lies 37 meV per atom below the crystal. That structure has a formation energy of −0.132 eV per atom and 13.1 Å³ per atom, and is listed with 8 atoms in its primitive cell. On its own mesh of k-points, that structure's gap is zero in r²SCAN.", "The magnetic order is undecided, since the lowest states are too close to rank with confidence."]}, "run_times": {"relaxation_and_ground_state": ["The learned potential PET-OMat, first guess at the structure, which DFT may not use (8 atoms): 8 s on 4 vCPUs (AMD EPYC).", "r²SCAN single point, 3 runs (8 atoms, spin-polarised): from 26 s (90 k-points) to 2.2 min (512 k-points, light settings) on 4 vCPUs, summing to 4.4 min.", "r²SCAN relaxation, 2 runs (spin-polarised): 38 s (8 atoms, 441 k-points, 7 steps) and 47 s (16 atoms, 245 k-points, 6 steps) on 16 vCPUs (Intel Xeon).", "r²SCAN single point, 20 runs (8 atoms, light settings): from 13 s (420 k-points) to 30 s (420 k-points, spin-polarised) on 4 vCPUs, summing to 6.5 min.", "r²SCAN single point, 44 runs (spin-polarised): from 8 s (16 atoms, 210 k-points, light settings) to 45 s (16 atoms, 420 k-points) on 16 vCPUs, summing to 15 min.", "r²SCAN single point with band energies (8 atoms, 840 k-points, bands at 346 k-points, spin-polarised): 31 s on 16 vCPUs (Intel Xeon).", "Together these used 5.3 vCPU-hours."]}}